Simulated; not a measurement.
{"property": "adsorption energy", "adsorbate": "CoCp(CO)2", "adsorbate_name": "dicarbonyl(cyclopentadienyl)cobalt", "adsorbate_formula": "C7H5CoO2", "surface": "dried amorphous SiO₂, with strained, exposed Si and 1.4 free OH per nm²", "series": ["Adsorption of CoCp(CO)2 on amorphous SiO₂, changing how the surface is ended"], "definition": "The energy of the slab with one adsorbate, less those of the relaxed clean slab and the free adsorbate, so that a negative one means binding. It has no zero-point, thermal or spin–orbit term.", "method": "Plane-wave PAW DFT, with a dipole correction and Gaussian smearing of 0.01 eV, extrapolated to none. r²SCAN+rVV10 relaxed the slabs at a cutoff of 570 eV with the Γ point. rev-vdW-DF2, RPBE-D3, HSE06-D3 and ωB97M-V are self-consistent single points on those structures, at 510 eV (570 for ωB97M-V). D3 is the dftd3 library's, with zero damping for RPBE and Becke–Johnson damping for HSE06. The free adsorbate is in a box, at Γ, relaxed from a conformer that the learned potential OrbMol chose. The DFT code's cutoffs are the middle of a smooth edge, and its single points have its search for lower electronic states. The slab's runs have no spin, and that with the adsorbate was tested for a magnetic state.", "slab": "The slab was cut from a glass that the learned potential PET-MAD-S 1.6 quenched from the melt, and that r²SCAN+rVV10 relaxed to zero stress. Its lower part is held, and the cut bonds there are capped with H or OH. That potential chose which silanols to condense, and annealed the top, and r²SCAN+rVV10 then chose among several forms. Its cell has 58 O, 29 Si and 8 H, and one adsorbate on one side, which is 0.69 per nm².", "search": "The learned potential PET-MAD with D3 and another learned potential proposed poses from 240 starts and 48 further moves. DFT took a few steps in 17 trials, and went on to relax 5. The search was for the whole molecule, and didn't look for its reactions, whose products may lie much lower. A further search with PET-MAD, from 80 more starts, let the molecule's ligands slip on its metal, and DFT's trials include its best whole poses. Starts were put in contact, so a barrier may lie between the gas and a structure here.", "known_errors": "Against 14 measured energies of small molecules on hydroxylated silica, r²SCAN+rVV10 failed our check. It missed them by 0.51 eV on average (95% of their mean), mostly binding too strongly, and changes between like cases by 0.30 eV (326%). The other methods' errors in the energies were 83% in rev-vdW-DF2, 78% in RPBE-D3, 101% in HSE06-D3 and 93% in ωB97M-V. All but one of those cases set a powder against the best site of a small patch of glass, which has deep hollows and strained Si. They leave out additions across a Si–O bond, by a rule made after the first results. On quartz, the one crystal, r²SCAN+rVV10's error was 5%. None of those adsorbates had Co. In 76 adsorptions of molecules on silicon and, less often, its oxide and nitride, mostly weak ones, the mean differences from our values corrected to CCSD(T) were 8% (0.05 eV) for r²SCAN+rVV10, 10% for rev-vdW-DF2, 12% for ωB97M-V, 15% for RPBE-D3 and 17% for HSE06-D3. In 70 random cases, two searches that were at least as thorough as this one differed by over 0.05 eV in five (by up to 1.2 eV, or about 50%), and in a sixth only one of them found a minimum with the molecule whole. So a lower structure is missed in a few per cent or more. In 25 cases, 1.3 to 2 times the area moved the energy by 0.02 eV on average (1%), and 0.19 at most. In 27 cases on nine crystalline faces, a slab half as thick again moved it by 0.01 eV on average (1%) and 0.08 at most, but on rutile TiO₂(110) the thickness moved it by up to 0.3 eV (12%). ", "notes": ["This is one patch of 1.5 nm² of one glass, whose sites differ from each other and from other patches'. It has strained small rings, and hollows about 5 Å deep. Its two silanols are a vicinal pair, with no hydrogen bond. One top Si is strongly flattened, and may be unusually reactive.", "The energies here count from a higher, metastable form."], "lower_product_from_another_start": {"about": "So in r²SCAN+rVV10 the whole adsorbate is at best metastable. The barrier to this wasn't calculated and may be high, and other products may lie lower.", "binding": "Its Co is bonded to 1 Si of the surface; 1 of its C is bonded to 1 O of the surface. It has gone into one of the slab's bonds. Within the slab 1 Si–O bond opened."}, "in_r²SCAN+rVV10": {"geometry": {"about": "A bond here is a distance within 0.4 Å of the sum of two covalent radii, or 0.3 Å with H.", "binding": "Its Co is bonded to 1 Si of the surface.", "bonds_to_the_surface": {"adsorbate Co (which had bonds to 7 C) to surface Si (which had bonds to 4 O)": {"ang": [2.62], "bond_index_ICOBI": [0.31]}}, "height_of_its_lowest_C_over_the_outermost_O_ang": 0.36, "its_most_changed_bonds_free_and_adsorbed_ang": {"Co–C": [[1.714, 1.736], [2.052, 2.074], [2.087, 2.101], [2.092, 2.106]]}, "largest_move_in_the_slab_but_for_H_ang": {"O": 0.25}, "shortest_distance_to_its_periodic_images_ang": 6.84}, "parts_of_the_energy_eV": {"straining_the_slab": 0.89, "straining_the_adsorbate": 0.14, "joining_the_two_in_those_shapes": -1.88}, "rVV10's_term_within_the_whole_eV": -0.47, "bader_charges_e": {"net_on_the_adsorbate's_atoms": 0.28, "at_its_closest_bonds_before_and_after": {"adsorbate Co (which had bonds to 7 C)": [0.67, 0.56], "surface Si (which had bonds to 4 O)": [3.31, 3.09]}}, "dipole_of_the_free_adsorbate_debye": 3.1, "shift_of_the_vacuum_level_on_adsorption_eV": -1.06, "other_relaxed_structures": [{"binding": "Its Co is bonded to 1 Si of the surface. It accepts 1 hydrogen bond.", "closest_bonds": ["adsorbate Co (which had bonds to 7 C) to surface Si (which had bonds to 4 O), 2.65 Å"], "energy_from_the_same_zero_eV": -0.83}, {"binding": "No atom of it is within bonding distance of the surface, and it has no ordinary hydrogen bond.", "energy_from_the_same_zero_eV": -0.82}], "structure": {"about": "In Å, from the slab's nearest atom, with z along the outward normal.", "cell_ang": [[12.048, 0.0, 0.0], [-0.184, 12.041, 0.0], [0.0, 0.0, 31.0]], "adsorbate": ["Co -0.04 -1.54 3.41", "C 1.44 -0.26 2.68", "C 0.85 0.26 3.86", "C 1.11 -0.66 4.94", "C 1.80 -1.75 4.41", "C 1.99 -1.52 3.01", "H 1.46 0.21 1.70", "H 0.29 1.18 3.94", "H 0.77 -0.54 5.96", "H 2.11 -2.64 4.94", "H 2.49 -2.19 2.32", "C -1.65 -1.15 3.92", "O -2.70 -0.92 4.29", "C -0.48 -3.17 3.01", "O -0.82 -4.24 2.80"], "nearest_atoms_of_the_slab": ["O 0.00 0.00 0.00", "H -2.56 -5.85 2.22", "Si -0.92 -1.01 1.01", "H 1.53 2.88 2.39", "O 0.06 -2.35 0.53", "O 4.37 -3.97 1.46", "O -1.59 0.43 1.66", "O 2.18 -4.01 0.07", "O -2.44 -1.83 1.05", "Si 3.12 -4.97 0.97", "Si 1.22 -2.83 -0.52", "O 1.98 -5.73 1.93", "O -2.85 -6.77 2.18", "O 2.24 -1.64 -0.94", "O -4.13 0.11 1.47", "O 4.74 -1.89 -0.14", "O 1.85 3.79 2.45", "O -0.35 -7.42 1.69", "Si 0.14 0.73 -1.42", "O 1.49 1.60 -1.51", "Si 5.53 -3.10 0.62", "Si -4.04 -1.44 0.88", "O 3.84 0.44 -1.17", "Si -2.92 1.25 1.23", "Si 1.25 -7.17 1.51"]}}, "orbital_levels_from_the_vacuum_eV": {"about": "A thin slab's edges differ from a thick crystal's, and may be those of either face. An empty level within 1.2 eV of the vacuum is left out.", "r²SCAN+rVV10": {"clean_slab_over_the_whole_zone": {"highest_filled": -8.0, "lowest_empty": -2.19}, "free_adsorbate": {"highest_filled": -5.24, "lowest_empty": -2.22}, "with_the_adsorbate_on_the_mesh": {"highest_filled": -6.06, "lowest_empty": -2.95, "shares_of_those_on_the_adsorbate": [0.74, 0.99]}}, "HSE06": {"clean_slab_over_the_whole_zone": {"highest_filled": -8.93, "lowest_empty": -2.01}, "free_adsorbate": {"highest_filled": -5.78, "lowest_empty": -1.35}, "with_the_adsorbate_on_the_mesh": {"highest_filled": -6.55, "lowest_empty": -2.06, "shares_of_those_on_the_adsorbate": [0.76, 0.98]}}}, "runs_below": "They are those on the slab with its adsorbate, and any that ran out of memory. The references' had like inputs, and are left out with their warnings. The first steps were stopped after six on purpose, which the DFT code can call a failure.", "run_times": ["relaxations with a learned potential, and not DFT (110 atoms): 61 s on one shared H100.", "search for poses with the learned potential PET-MAD-S 1.6.0 and D3, 2 runs (110 atoms): 1,307 to 2,057 s each on 16 vCPUs (AMD EPYC, Intel Xeon).", "r²SCAN+rVV10 first steps from several poses in the DFT code, 5 runs (110 atoms): 158 to 579 s each on 8 vCPUs (AMD EPYC, Intel Xeon).", "r²SCAN+rVV10 relaxation, 5 runs (110 atoms): 217 to 841 s each on 8 vCPUs (AMD EPYC, Intel Xeon).", "r²SCAN+rVV10 single point, 4 runs (110 atoms): 232 to 317 s each on 8 vCPUs (AMD EPYC, Intel Xeon).", "rev-vdW-DF2 and RPBE single points, 2 runs (110 atoms): 40 to 53 s each on 8 vCPUs (AMD EPYC, Intel Xeon).", "HSE06 single point, 2 runs (110 atoms): 243 to 282 s each on 8 vCPUs (AMD EPYC).", "run in the DFT code that needed more memory, 2 runs: 509 to 1,705 s each on 8 vCPUs (AMD EPYC, Intel Xeon).", "ωB97M-V single point, 2 runs (110 atoms): 547 to 1,727 s each on 16 vCPUs (AMD EPYC)."]}